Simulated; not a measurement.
{"formula": "TiRhIn5", "space_group": "P4/mmm", "property": "magnetic moments under pressure", "method": {"name": "r²SCAN, from cells of slightly less and more volume with the shape and atoms relaxed, at 0 K", "program": "dft", "known_error": "In our tests of r²SCAN on three strongly magnetic metals, the net moment's fall with pressure was within 12% of the measured one in two of them, but three times too small in YFe₂, and in 29 crystals whose d ln m/d ln V was 1 or more, another meta-GGA found no magnetic order in half, and typically differed by a factor of two in the rest."}, "notes": ["The remaining notes are on the crystal's structure and ground state.", "r²SCAN can give a metal moments that are too large, or that the real one lacks, and can choose the wrong order."], "structure": {"cell": {"a": 4.524, "c": 7.167}, "sites": [["Ti", "1a", 0, 0, 0], ["Rh", "1b", 0, 0, 0.5], ["In", "1c", 0.5, 0.5, 0], ["In", "4i", 0, 0.5, 0.2891]], "relaxed_in": "r²SCAN", "starting_structure": "a calculated one from the Alexandria database"}, "values": {"log_moment_slope_with_log_volume": 3.95, "hydrostatic_bulk_modulus_GPa": 88.2}, "ground_state": {"method": "r²SCAN", "program": "dft", "energy_above_hull_meV_per_atom": 74, "magnetic_order": "antiferromagnetic"}, "notes_on_the_results": {"notes": ["With 2% less and more volume (steps of 0.02 in ln V), and the shape and atoms relaxed, in the same magnetic order, the pressure changes by +1.86 and −1.67 GPa, which is a bulk modulus of 88.2 GPa. Each 1% of volume changes a by 0.37% and c by 0.27%.", "The integral of the spin density's size, which is 0.21 μB per atom, changes by −7.98% when squeezed and by +7.81% when stretched, so d ln m/d ln V is 3.95."]}, "run_times": {"this_property": ["r²SCAN relaxation in a fixed cell, 5 runs (14 atoms, 320 k-points, spin-polarised): from 14 s to 27 s (both of those: 2 steps) on 16 vCPUs, summing to 93 s."]}}